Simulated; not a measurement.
{"formula": "Na2IrO3", "space_group": "C2/m", "property": "relaxed structure and ground state", "method": {"name": "r²SCAN+D4", "program": "dft", "in_general": "The crystal is relaxed with density functional theory in a plane-wave PAW code, using r²SCAN+D4, with spin. That is r²SCAN, a meta-GGA functional, with the D4 correction for dispersion forces. DFT starts from a learned potential's guess (PET-MAD or PET-OMat) where that lies near the starting structure, and from the starting structure too where the guess goes far. A few collinear magnetic orders are tried wherever a moment survives, and the relaxation keeps the starting symmetry unless such an order lowers it. All this is at 0 K, for perfectly ordered crystals, without zero-point energy, spin–orbit coupling or a Hubbard U. D4 adds an attraction between pairs of atoms, whose strength goes by their elements, their numbers of neighbours and their estimated charges, and a term for triples. For many elements the pairs' strength can change abruptly with the number of neighbours, which put steps of up to 40 meV per atom in the energies of their measured crystals as we scaled the cells. Such steps turned up with Be, Na, Mg, K, Ca, Cr, Mn, Fe, Co, Ni, Rb, Sr, Tc, Ru, Pd, In, Sn, Cs, Ba, Eu, Re, Os, Tl and Pb, though seldom with some of them. Smaller ones, of up to about 7 meV per atom, also turned up with some of the other elements, most often Mo and W.", "caveats": ["The ground state's runs didn't search the filling of the open d or f shell, so a state of lower energy, perhaps with a gap, may have been missed."]}, "notes": ["The dispersion term of r²SCAN+D4 can change abruptly with an atom's number of neighbours. As we scaled measured crystals' cells, this put steps of up to 18 meV per atom in the energies of some with Na. We didn't check this crystal or its elements' references for such a step. One could make its cell and energy wrong."], "caution": "Some of these results are doubtful; see the notes after them.", "values": {"volume_Å3_per_atom": 11.16, "density_g_per_cm3": 7.1, "formation_energy_eV_per_atom": -1.387, "band_gap_eV": 0.0, "magnetic_order": "antiferromagnetic", "net_spin_moment_μB_per_formula_unit": 0.0, "largest_atomic_spin_moment_μB": 0.45}, "structure": {"cell": {"a": 5.46, "b": 9.437, "c": 5.519, "beta": 109.64}, "sites": [["Na", "2a", 0, 0, 0], ["Na", "2d", 0, 0.5, 0.5], ["Na", "4g", 0, 0.3407, 0], ["Ir", "4h", 0, 0.167, 0.5], ["O", "4i", 0.2034, 0, 0.7079], ["O", "8j", 0.2455, 0.1845, 0.2938]], "relaxed_in": "r²SCAN+D4", "starting_structure": "a calculated one from the Materials Project", "before_relaxation": {"space_group": "C2/m", "cell": {"a": 5.477, "b": 9.47, "c": 5.533, "beta": 109.67}, "sites": [["Na", "2a", 0, 0, 0], ["Na", "2d", 0, 0.5, 0.5], ["Na", "4g", 0, 0.3405, 0], ["Ir", "4h", 0, 0.1669, 0.5], ["O", "4i", 0.204, 0, 0.709], ["O", "8j", 0.2453, 0.1843, 0.2928]]}}, "notes_on_the_results": {"notes": ["Relaxed Na₂IrO₃: space group C2/m, 12 atoms in the primitive cell, 11.16 Å³ per atom, 7.10 g/cm³", "Neighbours: Na1 has 6 O (2 at 2.24 and 4 at 2.45 Å) [NaO₆ octahedron, angles 79 to 101°]. Na2 has 6 O at 2.28 Å [NaO₆ octahedron, angles 80 to 100°]. Na3 has 6 O (2 at 2.27, 2 at 2.39 and 2 at 2.48 Å) [NaO₆ octahedron, angles 78 to 102°]. Ir has 6 O (2 at 2.03 and 4 at 2.04 Å) [IrO₆ octahedron, angles 79 to 95°]. O1 has 2 Ir at 2.04 Å and 4 Na (1 at 2.24, 1 at 2.28 and 2 at 2.39 Å). O2 has 2 Ir at 2.03 and 2.04 Å (101° apart) and 4 Na at 2.27 to 2.48 Å. The shortest Na–Na distance is 3.01 Å, Na–Ir 3.14 Å and Ir–Ir 3.15 Å.", "Formation energy: −1.387 eV per atom, from bcc Na (space group Im-3m), fcc Ir (space group Fm-3m) and O₂ molecules.", "Magnetism: undecided, since the lowest states are too close to rank with confidence. One has a net moment of 1.0 μB per formula unit, and the results here are for another, which is antiferromagnetic, with no net moment. Spins are parallel out to 5.45 Å, and opposed in all of the Ir–Ir pairs at 5.50 Å and in all at 5.52 Å. The spins form alternating (001) layers, 5.2 Å apart. The moments within atomic spheres, whose radii are about 0.4 of each atom's shortest bond and so grow with it, are Ir ±0.45, O1 ±0.10, O2 ±0.12 μB.", "This is the lowest state found from 14 collinear starts. On the structure relaxed from parallel spins, rougher runs with fewer k-points give the states these energies in meV per Ir, by the share of Ir–Ir pairs that are opposed: this order (none at 3.15 Å, none at 5.45 Å and all at 5.50 Å), −0.7; parallel, 0; 1/3 at 3.15 Å, 2/3 at 5.45 Å and all at 5.50 Å, +37; 1/3 at 3.15 Å, 2/3 at 5.45 Å and none at 5.50 Å, +38. With the full k-points, and relaxed only where that promised a gain, this state lies 0.9 meV per Ir below parallel spins. Relaxing this order promised next to no gain, so its structure is the one to which the parallel start relaxed. The list leaves out further states, from +38 up.", "Band gap (r²SCAN+D4): none, or under 0.05 eV, as the valence and conduction bands touch or nearly do. The density of states at the Fermi level, averaged over about 0.1 eV, is 0.13 per eV per atom."]}, "run_times": {"this_calculation": ["r²SCAN+D4 single point, 8 runs (12 atoms): from 7 s (135 k-points, light settings) to 22 s (135 k-points, spin-polarised, light settings) on 4 vCPUs (AMD EPYC), summing to 94 s.", "r²SCAN+D4 single point, 15 runs (spin-polarised): from 5 s (24 atoms, 81 k-points, light settings) to 19 s (24 atoms, 405 k-points) on 16 vCPUs (AMD EPYC), summing to 2.6 min.", "r²SCAN+D4 relaxation (12 atoms, 288 k-points, spin-polarised, 5 steps): 12 s on 16 vCPUs (AMD EPYC).", "r²SCAN+D4 single point with band energies, 3 runs (24 atoms, 405 k-points, spin-polarised): from 18 s (bands at 18 k-points) to 46 s (bands at 244 k-points) on 16 vCPUs (AMD EPYC), summing to 91 s.", "Together these used 75 vCPU-minutes."]}}